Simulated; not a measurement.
{"formula": "Be2SnGeAs4", "space_group": "I-4", "property": "quasiparticle band gap", "method": {"name": "G₀W₀ from r²SCAN, without phonons or spin–orbit coupling, but for the values that name the coupling", "program": "dft", "known_error": "In our tests on 16 semiconductors with heavy atoms, none an oxide, G₀W₀ from r²SCAN missed the measured band gap by 0.2 eV on average without spin–orbit coupling, and by 0.13 with it."}, "notes": ["For the gap with spin–orbit coupling, each band edge is moved as the coupling moves it in r²SCAN.", "The DFT code gives the quasiparticle levels, and our own scripts extrapolate them in plane waves and k-points and interpolate them onto a denser mesh of k-points.", "Coordinates of k are in the reciprocal axes of the conventional cell."], "structure": {"cell": {"a": 5.509, "c": 11.079}, "sites": [["Be", "2a", 0, 0, 0], ["Be", "2c", 0, 0.5, 0.25], ["Sn", "2b", 0, 0, 0.5], ["Ge", "2d", 0, 0.5, 0.75], ["As", "8g", 0.21, 0.2363, 0.1298]], "relaxed_in": "r²SCAN", "starting_structure": "a calculated one from the Open Quantum Materials Database"}, "values": {"band_gap_eV": 1.51, "gap_type": "indirect", "valence_top_at": "Γ", "conduction_bottom_at": "near k = (0, 0, 0.8)", "least_direct_gap_eV": 1.8, "least_direct_gap_at": "Γ", "numerical_error_eV": 0.06, "quasiparticle_weight_at_valence_top": 0.78, "quasiparticle_weight_at_conduction_bottom": 0.79, "gap_between_the_same_states_in_r²SCAN_eV": 0.94, "gap_between_the_same_states_with_bare_exchange_eV": 5.7, "band_gap_with_spin_orbit_eV": 1.4, "least_direct_gap_with_spin_orbit_eV": 1.7}, "ground_state": {"method": "r²SCAN", "program": "dft", "energy_above_hull_meV_per_atom": 11, "band_gap_eV": 0.94, "band_gap_with_spin_orbit_eV": 0.84, "magnetic_order": "none"}, "notes_on_the_results": {"notes": ["On 75 k-points, with the screening and the empty bands cut off at 100 eV, G₀W₀'s gap is an unconverged 1.36 eV. Extrapolating the mesh, from 32 and 75 points, changes that by +0.03 eV. Extrapolating the basis, by runs with harder PAW files and cutoffs of up to 260 eV on a coarser mesh, and by a remainder that is fitted to higher cutoffs in small cells, changes it by +0.13 eV. An edge lies between the mesh's points, where the correction is interpolated. The numerical error is about ±0.06 eV, mostly from the basis."]}, "run_times": {"this_property": ["G₀W₀@r²SCAN quasiparticle energies with their ground state, 5 runs (8 atoms): from 8 s (4 k-points, 428 bands, 100 eV screening cutoff) to 80 s (4 k-points, 1,652 bands, 260 eV screening cutoff) on 4 vCPUs (AMD EPYC), summing to 2.7 min.", "G₀W₀@r²SCAN quasiparticle energies with their ground state (8 atoms, 75 k-points, 428 bands, 100 eV screening cutoff): 22 s on 16 vCPUs (AMD EPYC).", "r²SCAN single point with band energies, 2 runs (8 atoms, 128 k-points): 8 s (bands at 1 k-point) and 9 s (bands at 12 k-points) on 4 vCPUs (AMD EPYC).", "r²SCAN+SOC single point with band energies (8 atoms, 5×5×5 k-mesh, with a search for the band edges over many further k-points): 10 s on 16 vCPUs (AMD EPYC).", "Together these used 20 vCPU-minutes."]}}